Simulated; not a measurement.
{"formula": "DyNbO4", "space_group": "I4_1/a", "property": "point defect", "of": {"defect": "Dy on Nb's site"}, "method": {"name": "DD-RSH-CAM supercell at one k-point, with the atoms held where r²SCAN left them after a search in PBEsol, and corrected for its size, with the 4f electrons of Dy held in the core, as many as Dy³⁺ has", "program": "VASP 6.6.1, with our DFT code for the band gap and the permittivities, and pydefect 0.10.1 for the correction", "known_error": "This sort of defect wasn't checked systematically, but donors' levels deeper than 0.1 eV were 0.4 eV from measured ones on average, and anion vacancies' 0.2 eV; any level at which the 4f shell of Dy gains or loses an electron is missing, and so is any charge that needs one."}, "notes": ["Charges from +4 to −2 were calculated, in a supercell of 60 atoms whose images lie 9.9 Å apart. There, at one mean-value k-point, away from Γ, VASP relaxed 22 defect structures with PBEsol, and then, with r²SCAN, the best at each charge that the defect held. A relaxation stops, often at its first step in the second functional, once it is predicted to gain under 4 meV more in the first or 8 meV in the second, and that gain is counted. One that runs out of steps may have up to 50 meV left. The size correction (after Kumagai and Oba) uses a static permittivity of 14 to 21 by axis.", "This Dy has no valence electron left to give once the defect's charge is −2, so at +2 the further holes are on the host's atoms. Only the nearest neighbours are listed, so longer bonds may be left out.", "The remaining notes are on the crystal's structure and ground state.", "Dy is calculated as trivalent, with its 4f electrons held in the core, so their moment and levels are left out. Its PAW file is pslibrary's, regenerated with an added f projector that was set by agreement with VASP.", "The gap in r²SCAN is usually too narrow, but the 4f levels that are left out, above all Pr's and Tb's, can really lie inside a wide gap, and make the real one narrower still."], "caution": "Some of these results are doubtful; see the notes after them.", "values": {"host_band_gap_eV": 6.62, "stable_charges": [3, 2, -2], "further_charges_may_be_stable": true, "transition_levels": [{"charges": "+3/+2", "above_valence_band_eV": 0.95, "below_conduction_band_eV": 5.67}, {"charges": "+2/-2", "above_valence_band_eV": 2.02, "below_conduction_band_eV": 4.6}]}, "structure": {"origin_choice": 2, "cell": {"a": 5.191, "c": 10.965}, "sites": [["Dy", "4a", 0, 0.25, 0.125], ["Nb", "4b", 0, 0.25, 0.625], ["O", "16f", 0.1778, 0.0003, 0.2852]], "relaxed_in": "r²SCAN", "starting_structure": "a calculated one from the Materials Project"}, "ground_state": {"method": "r²SCAN", "program": "our DFT code", "energy_above_hull_meV_per_atom": 0, "magnetic_order_without_4f_moments": "none"}, "notes_on_the_results": {"notes": ["VASP then ran DD-RSH-CAM on eight of the defect's structures and on the perfect cell, with the atoms held. Those are the states that were stable in r²SCAN or might become so, and the hybrid hasn't tested any other charge. The valence-band top is the perfect cell's highest level, moved by r²SCAN's step from its k-point to the true top, and the gap of 6.6 eV is DD-RSH-CAM's by our DFT code. The 4f electrons of Dy are held in the core, so any band edge, level or trapping that they would bring is left out. DD-RSH-CAM's share of exact exchange falls from 100% at short range to 22% at long range, which is the inverse of the crystal's electronic permittivity, and is half way between at 0.3 Å. Where a band edge is made of d levels whose shell isn't full, DD-RSH-CAM's gap can be far too wide: by 1 to 3 eV in the monoxides from MnO to NiO (Liu et al., 2020, J. Phys.: Condens. Matter 32, 015502). In our tests it is 0.7 eV too wide in TiO₂, whose shell is empty, and in LiCoO₂, whose cobalt has no moment, it is 6.5 eV where HSE06 gives 4.2.", "As the Fermi level rises through the gap, the defect's charge goes from +3 to +2, then −2. (+3/+2) lies 0.95 eV above the valence-band top and 5.67 eV below the conduction-band bottom. (+2/−2) lies 2.02 eV above the valence-band top and 4.60 eV below the conduction-band bottom. It takes more than one electron at once (negative U), and there the charge +1 lies 0.28 eV higher, 0 lies 0.07 eV higher and −1 lies 0.10 eV higher.", "Counting from the valence-band top, the study from r²SCAN's energies, in HSE06's gap of 5.5 eV, has (+4/+3) at 0.15 eV; (+3/+2) at 0.53 eV; (+2/−1) at 1.10 eV; (−1/−2) at 1.30 eV. That puts (+4/+3) 5.31 eV, (+3/+2) 4.93 eV, (+2/−1) 4.36 eV and (−1/−2) 4.16 eV below HSE06's conduction-band bottom. That study's energy at a charge of −1 isn't plain r²SCAN's, whose self-interaction tends to spread a carrier. The trapped hole's energy is taken from its orbital, as calculated in the same structure without that carrier.", "At a charge of −2, it has 6 O at 2.15 to 2.62 Å, where Nb had 6 O at 1.87 to 2.75 Å. At a charge of +2, it has 7 O at 2.13 to 2.55 Å, where Nb had 4 O at 1.87 Å, and lies 0.3 Å off the site, and one O atom has moved 1.1 Å off its site, and two O have formed a bond of 1.49 Å. At a charge of +3, with one unpaired electron and 49% of the atoms' spin on one O, it has 7 O at 2.13 to 2.47 Å, where Nb had 4 O at 1.87 Å, and lies 0.4 Å off the site, and one O atom has moved 1.4 Å off its site, and two O have formed a bond of 1.40 Å.", "At a charge of +3, DD-RSH-CAM leaves a force of 3.1 eV/Å, net of any in the perfect cell, on an atom, so that state might gain up to some tenths of an eV by relaxing. With self-interaction taken out, the study in r²SCAN traps a hole 1.30 eV from the valence-band top, at a charge of −1. Methods can differ by half an eV or more on such a carrier, even on one structure.", "In the study in r²SCAN, the last hole at a charge of +3 is bound hardly more deeply, if at all, than one that traps itself in the perfect crystal, which gains 0.39 eV with its self-interaction avoided. So it may belong or pass to the host, and that charge may not be stable.", "Another form of this crystal is 3 meV per atom lower, so this one may be unstable to a distortion that this supercell can't hold."]}, "run_times": {"this_property": ["Our DFT code, r²SCAN DFPT permittivity and Born charges with their ground state (12 atoms, 75 k-points): 2.4 min on 4 vCPUs (Intel Xeon Platinum 8259CL).", "Our DFT code, RPA@r²SCAN dielectric matrix at one q-point with its ground state (12 atoms, 9 k-points, 1,326 empty bands, 150 eV screening cutoff): 12 s on 16 vCPUs (AMD EPYC).", "Our DFT code, DD-RSH-CAM single point (12 atoms, 32 k-points): 19 s on 16 vCPUs (Intel Xeon).", "Our DFT code, DD-RSH-CAM's screened stand-in single point with band energies (12 atoms, 32 k-points, bands at 3 k-points): 29 s on 16 vCPUs (Intel Xeon).", "Our DFT code, r²SCAN single point (12 atoms, 75 k-points): 5 s on 4 vCPUs (Intel Xeon).", "Our DFT code, HSE06 single point with band energies (12 atoms, 32 k-points, bands at 3 k-points): 28 s on 16 vCPUs (AMD EPYC).", "Our DFT code, r²SCAN single point with band energies (12 atoms, 128 k-points, bands at 4 k-points): 5 s on 4 vCPUs (Intel Xeon).", "Our DFT code, r²SCAN DFPT Γ-point phonons, permittivity and Born charges with their ground state (12 atoms, 75 k-points): 5.8 min on 4 vCPUs (Intel Xeon 6975P-C).", "pydefect, finite-size charge corrections, 36 runs: 1 to 5 s each on 4 vCPUs (AMD EPYC), summing to 96 s.", "Its runs, timed or not, include those on the perfect crystal, and the semilocal search for the defect's structures."]}}